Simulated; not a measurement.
{"formula": "La6Co2Ru", "space_group": "C2/m", "property": "orbital make-up of the electronic states", "method": {"name": "r²SCAN, with Löwdin's projections of the states", "program": "our DFT code", "known_error": "In our tests on 61 crystals, our DFT code and VASP agreed within 0.05 eV on a centre and 1 point on a share nine times in ten, but another choice of orbitals often changes a share by 10 to 60% of itself, and typically moves a centre by 0.1 eV, or by 0.3 for an early metal's d and 0.7 for a metal's p."}, "notes": ["Our DFT code projects the states on free atoms' orbitals, made orthogonal by Löwdin's method, and our own script averages over energy, so counts and shares are approximate.", "A shell's centre is the mean energy of the middle 80% of its filled states, over all its element's atoms, and its marks are the means around their 10% and 90% points. Its count includes its share of the bonds, so a formally empty shell has one too.", "Energies are from the Fermi level, and states are counted down to −12 eV, or −17 for La 5d. A shell may have gaps between its marks, so its centre is a mean and needn't be a level. Weight in a distant band can pull a mark far out, and the centre too.", "Densities of states are of both spins, and are converged to about 5%, except beside narrow peaks and in dips. Those at the Fermi level are averaged over about 0.1 eV, so beside a steep edge they take in its tail.", "The rest of the states lies in shells that aren't named, such as most elements' outer s, or in no orbital, as between the atoms. Most metals' empty p shells aren't projected on, so their neighbours' counts and shares take in part of that weight.", "The d shell of La is wide enough to take in part of the neighbours' states, so its weight in the filled states and at the Fermi level can be too high.", "The f shell of La is empty in the free atom, so its count is mixed in from other states, and its weight in the filled states and at the Fermi level depends much on the projection.", "The remaining notes are on the crystal's structure and ground state.", "r²SCAN puts the magnetic metals Cr, Fe and Co too low in energy beside many of their compounds, so one that has been made can seem unstable, most of all where that element is among its competing phases."], "caution": "The crystal's structure or ground state is in some doubt; see the notes after the results.", "structure": {"cell": {"a": 13.879, "b": 3.97, "c": 9.547, "beta": 84.99}, "sites": [["La", "4i", 0.0767, 0, 0.7147], ["La", "4i", 0.3269, 0, 0.6159], ["La", "4i", 0.3606, 0, 0.9755], ["Co", "4i", 0.2829, 0, 0.2986], ["Ru", "2a", 0, 0, 0]], "relaxed_in": "r²SCAN", "starting_structure": "a calculated one from the Alexandria database"}, "values": {"filled_shells": {"La 5d": {"electrons_per_atom": 2.3, "centre_eV": -1.6, "lower_mark_eV": -2.7, "upper_mark_eV": -0.4}, "La 4f": {"electrons_per_atom": 0.2, "centre_eV": -1.45, "lower_mark_eV": -2.4, "upper_mark_eV": -0.4}, "Co 3d": {"electrons_per_atom": 8.0, "centre_eV": -1.48, "lower_mark_eV": -2.1, "upper_mark_eV": -1.0}, "Ru 4d": {"electrons_per_atom": 7.4, "centre_eV": -2.07, "lower_mark_eV": -2.8, "upper_mark_eV": -1.3}}, "states_at_the_fermi_level_per_eV_per_atom": 0.73, "mean_states_per_eV_per_atom_in_ranges_from_the_fermi_level": {"−1.5 to 0 eV": 1.41, "−0.3 to 0 eV": 0.63, "0 to 0.3 eV": 0.82, "0 to 1.5 eV": 1.17}, "shares_at_the_fermi_level_percent": {"La 5d": 66, "Co 3d": 9, "La 4f": 6, "Ru 4d": 3, "the rest": 16}, "states_at_the_fermi_level_per_eV_per_atom_of_its_element": {"La 5d": 0.72, "La 4f": 0.066, "Co 3d": 0.3, "Ru 4d": 0.17}}, "ground_state": {"method": "r²SCAN", "program": "our DFT code", "energy_above_hull_meV_per_atom": 119, "magnetic_order": "none"}, "notes_on_the_results": {"notes": ["Within 1.5 eV of the Fermi level the density of states, per eV and atom and averaged over about 0.1 eV, is highest (3.43) at −1.40 eV. It stays above half of that from −2.38 to −1.07 eV, which reaches beyond those 1.5 eV. Within 1.5 eV of the Fermi level it is lowest (0.53) at −0.30 eV.", "The remaining notes are on the crystal's structure and ground state.", "The crystal's relaxation moved far from the starting structure."]}, "run_times": {"this_property": ["Our DFT code, r²SCAN single point with density of states (9 atoms, 324 k-points, 2,023-point k-mesh for the density of states): 65 s on 16 vCPUs (AMD EPYC)."]}}